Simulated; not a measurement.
{"formula": "ZnGa2S4", "space_group": "P-42m", "property": "lattice thermal conductivity", "of": {"temperature_K": 300}, "method": {"name": "the phonons' Boltzmann equation with three-phonon, four-phonon and isotope scattering, and wave-like tunnelling between branches, on forces from r²SCAN", "program": "The DFT code, phono3py 4.13 and FourPhonon 1.3, with our own scripts for the force constants", "known_error": "In our test of r²SCAN near 300 K on 44 crystals that are bonded in three dimensions, it lay typically 13% above single crystals' measured values and 50% above polycrystals', and one in ten was off by a factor of 2."}, "notes": ["The crystal is taken as perfectly ordered, and any mixing of its elements on one kind of site, as in a solid solution, would usually lower the conductivity, and greatly if their masses differ widely.", "The conductivity is a mean over directions, for the perfect lattice as it is at 0 K, whether or not that survives to this temperature.", "The force constants were fitted to the forces in 148 randomly displaced supercells, with Born charges found by perturbation theory with r²SCAN.", "The strongest bonds set the cubic forces' share, which says little of a loosely held atom.", "The carriers' medians are weighted by the heat that each mode carries, and that of the free path needn't be the product of the other two. These medians follow whichever modes still carry the heat, so more scattering can raise them.", "Branches are counted from the lowest at each wavevector.", "The phonons' mesh has 1,859 wavevectors, and a listed mode's share of the heat is that of all its equivalent wavevectors together. The modes nearest Γ also stand for the longer waves that the mesh misses, so their shares, and those of the lowest frequencies, depend on the mesh.", "The grains' walls are taken to scatter every phonon. The values by axis within one grain have the bulk crystal's tunnelling.", "Wavevectors q are in the reciprocal axes of the conventional cell.", "The remaining notes are on the crystal's structure and ground state.", "A real form can lie above another if it is made at high pressure or temperature. DFT can also misrank two forms, as r²SCAN puts rutile above anatase, and hcp Co above bcc.", "The gap in r²SCAN is typically 20 to 30% too narrow, by our tests."], "caution": "The crystal's structure or ground state is in some doubt; see the notes after the results.", "values": {"conductivity_W_per_m_K": 16, "conductivity_by_axis_W_per_m_K": {"a": 17, "b": 17, "c": 14}, "isotopically_pure_conductivity_W_per_m_K": 17, "conductivity_in_100_nm_grains_W_per_m_K": 7.2, "conductivity_by_axis_within_one_100_nm_grain_W_per_m_K": {"a": 8.0, "b": 8.0, "c": 5.6}, "frequency_below_which_heat_is_carried_in_100_nm_grains_cm-1": {"50%": 73, "90%": 126}, "percent_of_heat_by_the_lowest_three_branches_in_100_nm_grains": 74, "lattice_thermal_diffusivity_mm2_per_s": 8.9, "isochoric_heat_capacity_MJ_per_m3_K": 1.78, "heat_carriers": {"median_free_path_nm": 130, "median_speed_km_per_s": 2.8, "median_lifetime_ps": 40, "percent_of_heat_capacity_that_carries_half_the_heat": 1.1}, "frequency_below_which_heat_is_carried_cm-1": {"50%": 56, "90%": 107}, "percent_of_heat_by_frequency_cm-1": {"0 to 20": 8, "20 to 40": 27, "40 to 60": 23, "60 to 80": 19, "80 to 100": 11, "100 to 120": 7, "120 to 140": 3, "over 140": 3}, "percent_of_heat_by_branch": {"1": 30, "2": 24, "3": 32, "4": 4, "5": 2, "6": 2, "7 to 21": 6}, "modes_that_carry_the_most_heat": [{"branch": 3, "at": "q = (1/13, 0, 0)", "equivalent_wavevectors": 4, "frequency_cm-1": 24, "speed_km_per_s": 4.8, "lifetime_ps": 310, "percent_of_heat": 4.7}, {"branch": 3, "at": "q = (0, 0, 1/11)", "equivalent_wavevectors": 2, "frequency_cm-1": 26, "speed_km_per_s": 4.5, "lifetime_ps": 420, "percent_of_heat": 3.5}, {"branch": 3, "at": "q = (1/13, 0, 1/11)", "equivalent_wavevectors": 8, "frequency_cm-1": 39, "speed_km_per_s": 4.9, "lifetime_ps": 110, "percent_of_heat": 3.5}, {"branch": 1, "at": "q = (1/13, 0, 1/11)", "equivalent_wavevectors": 8, "frequency_cm-1": 18, "speed_km_per_s": 2.4, "lifetime_ps": 320, "percent_of_heat": 2.3}, {"branch": 1, "at": "q = (2/13, 1/13, 0)", "equivalent_wavevectors": 8, "frequency_cm-1": 29, "speed_km_per_s": 3.8, "lifetime_ps": 110, "percent_of_heat": 1.5}, {"branch": 3, "at": "q = (1/13, 1/13, 0)", "equivalent_wavevectors": 4, "frequency_cm-1": 40, "speed_km_per_s": 5.4, "lifetime_ps": 85, "percent_of_heat": 1.5}, {"branch": 2, "at": "q = (1/13, 0, 0)", "equivalent_wavevectors": 4, "frequency_cm-1": 19, "speed_km_per_s": 3.8, "lifetime_ps": 150, "percent_of_heat": 1.4}, {"branch": 3, "at": "q = (1/13, 1/13, 1/11)", "equivalent_wavevectors": 8, "frequency_cm-1": 51, "speed_km_per_s": 5.4, "lifetime_ps": 43, "percent_of_heat": 1.4}], "heat_capacity_weighted_anharmonic_linewidth_percent_of_frequency": 0.7, "cubic_forces_at_classical_thermal_displacements_percent_of_harmonic": 17, "four_phonon_percent_of_heat_carrying_phonons_scattering": 7, "tunnelling_percent_of_conductivity": 0}, "structure": {"cell": {"a": 5.191, "c": 5.387}, "sites": [["Zn", "1a", 0, 0, 0], ["Ga", "2f", 0.5, 0, 0.5], ["S", "4n", 0.2621, 0.2621, 0.2453]], "relaxed_in": "r²SCAN", "starting_structure": "a calculated one from the Materials Project"}, "ground_state": {"method": "r²SCAN", "program": "dft", "energy_above_hull_meV_per_atom": 9, "magnetic_order": "none"}, "notes_on_the_results": {"notes": ["The conductivity would be 8% higher without four-phonon scattering, and 2% lower in the relaxation-time approximation.", "Our own correction for the longest sound waves, which phono3py's mesh samples poorly, gives 10% of the conductivity.", "By the fitted force constants, the lowest optical mode at Γ is 100 cm⁻¹, moving the atoms mostly perpendicular to c, with 48% of its kinetic energy on Zn, 33% on Ga and 18% on S; and the lowest mode of the waves that double the cell, at A, is 58 cm⁻¹, moving the atoms mostly perpendicular to c, with 69% of its kinetic energy on Ga and 31% on S.", "A separate calculation of its harmonic spectrum, by frozen waves, found no imaginary mode at its own wavevectors.", "The remaining notes are on the crystal's structure and ground state.", "The crystal lies 9 meV per atom above another structure of this formula, one from the Materials Project in space group I-4."]}, "run_times": {"this_property": ["Drawing of randomly displaced supercells: 1 s on 4 vCPUs (AMD EPYC).", "r²SCAN single point, 74 runs: from 7 s to 13 s (both of those: 35 atoms, 12 k-points) on 16 vCPUs (AMD EPYC), summing to 13 min.", "r²SCAN single point, 78 runs: from 11 s (21 atoms, 12 k-points) to 26 s (28 atoms, 16 k-points) on 4 vCPUs (AMD EPYC), summing to 24 min.", "r²SCAN DFPT permittivity and Born charges with their ground state (7 atoms, 96 k-points, further k-points of its own for the field's response): 44 s on 4 vCPUs (AMD EPYC).", "phono3py and FourPhonon, phonon Boltzmann transport with three-phonon scattering and randomly sampled four-phonon processes, after a fit of force constants to given forces (7 atoms, 1,859 three-phonon q-points): 5.1 min on 16 vCPUs (AMD EPYC).", "Together these used 6.4 vCPU-hours."]}}